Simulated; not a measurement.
{"film": "amorphous ZrSiO₄", "guest": "V", "charge": "+2", "method": "Plane-wave PAW DFT in our DFT code, at Γ, in fixed periodic cells with one added atom of the guest. Many starts were proposed by a learned potential, and r²SCAN found every structure here, with a cutoff of 330 eV, coarse grids and a held total spin. Energies are single points at those structures, with a free spin and the program's search for lower electronic states, in r²SCAN, r²SCAN+rVV10 and PBEsol at 570 eV, and in HSE06 and DD-PBE0 at 510 eV. (The cutoffs are smooth, and the program's warnings quote their upper ends, 10% higher.) Another method may prefer another site, spin or path than r²SCAN's. DD-PBE0 is PBE0 with 1/ε∞ of exact exchange, here 0.3. A full shell with a wide gap was tested for a magnetic state only in r²SCAN. There is no spin–orbit coupling, and no thermal or zero-point term. A cell's highest filled and lowest empty Kohn–Sham levels are given where they lie at the guest, shifted for its images, which can put them outside the gap.", "cells": "The film is modelled by 6 periodic cells, with no surface, which were chosen from 8 for a low energy, a wide gap and few dangling bonds. First the learned potential PET-MAD-S 1.6 quenched them from the melt at a median rate of about 70 K/ps, with springs to keep hot anions from pairing. r²SCAN, in an earlier build of our DFT code, then aged each by keeping whichever of over 100 local disturbances lowered it, and r²SCAN+rVV10 relaxed it to zero stress. This record uses 2 of them.", "check_against_measurements": "This film and charge haven't been checked. In the method's main check, which it missed, singly charged ions' barriers in SiO₂ and As₂Se₃ were about a quarter too low. Six looser comparisons were from 56% too low to 31% too high, and four disputed or doubtful measurements were missed by factors of 2 to 9.", "known_errors": "Cells' barriers scatter by a median 21% of their mean. A missed chain leaves a barrier too high, and a missed site too low. Searched twice as hard from another seed, 11 barriers under 2.8 eV moved by a mean of 7% (37% at worst). Higher ones are usually too high: 11 moved by a mean of 12% (39% at worst), mostly downwards. The RPA, at r²SCAN's structures, differed from 113 full shells' barriers by a mean of 4%, and VASP's r²SCAN from 14 barriers by 1%. In cells four times as large, 9 barriers at charge +1 moved by a mean of 1.4%, and 3 other saddles weren't found again. Real films have rarer and deeper traps, and other defects, than a few small cells do.", "film_alone": {"atoms_in_a_cell": {"O": 72, "Si": 18, "Zr": 18}, "density_g_per_cm3": 3.84, "r²SCAN_permittivity_at_Γ_as_a_median_of_three_cells": {"static": 10.43, "optical": 3.29}, "gap_at_Γ_eV": {"r²SCAN": 4.34, "r²SCAN+rVV10": 4.32, "PBEsol": 3.81, "HSE06": 5.51, "DD-PBE0": 6.78}}, "definitions": "A cell's barrier is the highest top on the lowest chain of hops found that takes the guest from its lowest site to a site at least 10 Å away, and counts from the lowest site. The search, in r²SCAN, pulled the guest from the low sites in many directions, ran elastic bands between some of them, converged the saddles that mattered, and relaxed to both sides of each. The other methods were run only at the first site and r²SCAN's one or two highest tops, so they can miss their own highest. It's that atom's own barrier, with no field and no other defect. The charge is the whole cell's, and the barrier has no correction for its images. The film's strain energy is that of its atoms as they stand, with the guest taken away, over the untouched film. Its lasting change compares the last site with the first, each emptied and relaxed. Two of the film's atoms count as bonded up to 0.33 Å over their covalent radii's sum, unless both are Si, Ge, B or P and they share two or more N, O or C neighbours. A bond is listed as broken or made only if their distance also changes by over 0.5 Å, and a metal's contacts with metals, Si or Ge aren't listed.", "this_charge's_mean_energy_over_the_stablest_at_mid-gap_eV": {"r²SCAN": 1.13, "HSE06": 1.41}, "mean_barrier_eV": {"r²SCAN": 1.92, "r²SCAN+rVV10": 1.92, "PBEsol": 1.69, "HSE06": 1.85, "DD-PBE0": 1.88}, "methods_spread_percent_of_r²SCAN's": 12, "methods_agree_on_the_cells'_order": true, "rates": {"about": "log₁₀ of the rate a second of such a move, from each method's mean barrier, with an assumed prefactor of 10¹³ a second, no field, and the film and the charge unchanged. An error of 0.2 eV is 1.5 powers of ten at 400 °C.", "100 °C": {"r²SCAN": -12.9, "r²SCAN+rVV10": -12.9, "PBEsol": -9.8, "HSE06": -12.0, "DD-PBE0": -12.4, "r²SCAN's_slowest_and_fastest_cells": [-13.6, -12.2]}, "400 °C": {"r²SCAN": -1.4, "r²SCAN+rVV10": -1.4, "PBEsol": 0.3, "HSE06": -0.9, "DD-PBE0": -1.1, "r²SCAN's_slowest_and_fastest_cells": [-1.7, -1.0]}}, "by_cell": {"cell 1": {"search": "6 paths that a learned potential proposed, 207 pulls and 18 bands met 106 sites and 25 converged saddles, in 8,017 force calls, of which the last 3,951 gained little or nothing.", "barrier_eV": {"r²SCAN": 1.97, "r²SCAN+rVV10": 1.97, "PBEsol": 1.77, "HSE06": 1.94, "DD-PBE0": 1.98}, "r²SCAN": {"lowest_site": {"film's_bonds_changed": {"broken": {"Zr–O": 1}, "made": {"Zr–O": 3}}, "neighbours_Å": "O 1.98, O 2.08, O 2.09, O 2.13, O 2.17", "guest's_Bader_charge_e": 1.55, "cell's_moment_μB": 3.0, "guest's_Hirshfeld_moment_μB": 2.54, "highest_filled_level": {"over_the_film's_valence_edge_eV": 2.46, "share_on_the_guest": 0.78}, "film's_strain_energy_eV": 2.19, "atoms_within_3.6_Å_of_the_guest_xyz": "O 0.68 1.30 1.34; O -0.07 -1.97 0.69; O 1.73 0.67 -0.97; O -1.96 0.01 0.83; O -0.27 -0.43 -2.11; Si 1.22 0.15 -2.43; Zr -1.14 1.82 2.30; Si 0.71 -3.12 -0.13; Zr 2.57 1.77 0.80; Zr -1.64 -1.87 2.14; O 2.07 -2.47 -0.69; Si -3.33 -0.24 -0.12; O -1.30 3.11 0.54; O -2.88 -1.32 -1.28; Zr -1.49 -2.07 -2.46; O -1.10 -0.12 3.39"}, "highest_top": {"distance_from_the_lowest_site_Å": 2.8, "film's_bonds_changed_since_then": {"broken": {"Zr–O": 2}}, "neighbours_Å": "O 1.96, O 1.99, O 2.08, O 2.13, O 2.75", "guest's_Bader_charge_e": 1.51, "cell's_moment_μB": 3.0, "guest's_Hirshfeld_moment_μB": 2.55, "highest_filled_level": {"over_the_film's_valence_edge_eV": 1.97, "share_on_the_guest": 0.77}, "film's_strain_energy_eV": 2.55, "atoms_within_3.6_Å_of_the_guest_xyz": "O -0.50 -1.89 -0.20; O -1.01 1.59 -0.65; O 1.98 -0.59 -0.24; O 1.17 1.02 1.46; Si 2.37 -0.09 1.27; O -0.71 -0.22 -2.65; Si -1.63 1.03 -2.08; Zr -0.25 2.69 1.29; Zr 1.47 -2.46 -0.89; Si -1.98 -2.41 0.30; O -2.68 -1.26 1.15; O 2.18 -1.28 2.37; O 1.35 2.20 -2.41; O -1.98 2.20 1.96"}, "hops": [{"top_eV": 0.69, "neighbours_at_the_top_Å": "O 1.98, O 2.02, O 2.05, O 2.13", "next_site_eV": 0.17, "neighbours_there_Å": "O 2.15, O 2.16, O 2.17, O 2.21, O 2.29, O 2.30", "guest_moves_Å": 2.2, "film's_largest_move_Å": 0.6, "lesser_sites_passed": 1}, {"top_eV": 1.97, "neighbours_at_the_top_Å": "O 1.96, O 1.99, O 2.08, O 2.13, O 2.75", "next_site_eV": 1.23, "neighbours_there_Å": "O 2.09, O 2.11, O 2.17, O 2.19, O 2.21, O 2.22", "guest_moves_Å": 2.6, "film's_largest_move_Å": 0.8}, {"top_eV": 1.97, "neighbours_at_the_top_Å": "O 1.96, O 2.02, O 2.03, O 2.07", "next_site_eV": 1.07, "neighbours_there_Å": "O 2.02, O 2.13, O 2.18, O 2.21, O 2.23, O 2.27, Zr 2.76", "guest_moves_Å": 1.7, "film's_largest_move_Å": 0.8}, {"top_eV": 1.68, "neighbours_at_the_top_Å": "O 2.00, O 2.05, O 2.06, O 2.15, O 2.79", "next_site_eV": 0.76, "neighbours_there_Å": "O 2.03, O 2.03, O 2.10, O 2.23, O 2.25", "guest_moves_Å": 1.4, "film's_largest_move_Å": 0.7, "lesser_sites_passed": 1}, {"top_eV": 1.31, "neighbours_at_the_top_Å": "O 2.04, O 2.05, O 2.22, O 2.55, O 2.61, O 2.74", "next_site_eV": 0.62, "neighbours_there_Å": "O 2.09, O 2.10, O 2.16, O 2.18", "guest_moves_Å": 1.3, "film's_largest_move_Å": 0.9, "lesser_sites_passed": 3}, {"top_eV": 1.75, "neighbours_at_the_top_Å": "O 2.12, O 2.29, O 2.31, O 2.50, O 2.51", "next_site_eV": 1.09, "neighbours_there_Å": "O 2.13, O 2.18, O 2.21, O 2.30, O 2.46, O 2.76", "guest_moves_Å": 4.8, "film's_largest_move_Å": 0.8, "lesser_sites_passed": 4}], "film's_bonds_changed_at_the_end": {"broken": {"Zr–O": 7}, "made": {"Zr–O": 4}}, "lasting_change_in_the_film_eV": 0.16}}, "cell 2": {"search": "231 pulls and 7 bands met 114 sites and 17 converged saddles, in 7,305 force calls, of which the last 3,805 gained little or nothing.", "barrier_eV": {"r²SCAN": 1.87, "r²SCAN+rVV10": 1.87, "PBEsol": 1.61, "HSE06": 1.76, "DD-PBE0": 1.78}, "r²SCAN": {"lowest_site": {"film's_bonds_changed": "none", "neighbours_Å": "O 1.99, O 2.08, O 2.30, O 2.38, O 2.41, Si 2.63", "guest's_Bader_charge_e": 1.55, "cell's_moment_μB": 3.0, "guest's_Hirshfeld_moment_μB": 2.67, "highest_filled_level": {"over_the_film's_valence_edge_eV": 1.8, "share_on_the_guest": 0.85}, "film's_strain_energy_eV": 2.06, "atoms_within_3.6_Å_of_the_guest_xyz": "O 1.65 1.10 0.21; O 0.32 -0.48 2.00; O -1.35 1.85 -0.09; O -0.01 -0.07 -2.37; O 1.84 -1.22 -0.97; Si 0.69 -1.51 -2.03; O -0.46 -2.43 -1.35; Si -1.34 2.10 1.50; O -2.00 0.78 2.18; Si 1.69 2.25 1.31; O 0.18 2.57 1.86; O 0.87 2.34 -2.14; O -3.03 0.16 -1.30; Si 0.00 1.41 -3.11; Zr 3.42 -0.04 -0.38"}, "highest_top": {"distance_from_the_lowest_site_Å": 7.6, "film's_bonds_changed_since_then": {"broken": {"Zr–O": 1}}, "neighbours_Å": "O 2.07, O 2.08, O 2.10, O 2.35, O 2.36, O 2.57", "guest's_Bader_charge_e": 1.51, "cell's_moment_μB": 3.0, "guest's_Hirshfeld_moment_μB": 2.64, "highest_filled_level": {"over_the_film's_valence_edge_eV": 1.38, "share_on_the_guest": 0.85}, "lowest_empty_level": {"over_the_film's_valence_edge_eV": 3.48, "share_on_the_guest": 0.59}, "film's_strain_energy_eV": 2.68, "atoms_within_3.6_Å_of_the_guest_xyz": "O 1.50 -0.68 1.25; O 0.22 -1.50 -1.42; O -1.52 0.18 -1.44; O -0.22 1.12 2.06; O -0.23 2.22 -0.76; Si 0.40 -0.33 2.46; O -0.80 -1.36 2.04; Si -1.77 1.70 -0.89; Si -0.59 -0.64 -2.57; O -2.50 1.62 0.58; Si 2.92 -0.98 0.45; O 3.25 0.44 -0.19; O 0.39 0.34 -3.38; O 1.76 2.86 1.13; O 2.68 -2.29 -0.48"}, "hops": [{"top_eV": 0.99, "neighbours_at_the_top_Å": "O 2.03, O 2.03, O 2.53, O 2.55", "next_site_eV": 0.51, "neighbours_there_Å": "O 2.02, O 2.05, O 2.07, O 2.53", "guest_moves_Å": 4.0, "film's_largest_move_Å": 0.6, "lesser_sites_passed": 3}, {"top_eV": 1.82, "neighbours_at_the_top_Å": "O 2.08, O 2.09, O 2.18, O 2.32, O 2.55", "next_site_eV": 1.38, "neighbours_there_Å": "O 1.99, O 2.15, O 2.19, O 2.20, O 2.25, O 2.54", "guest_moves_Å": 2.3, "film's_largest_move_Å": 1.1, "lesser_sites_passed": 3}, {"top_eV": 1.84, "neighbours_at_the_top_Å": "O 1.95, O 1.97, O 2.04, O 2.14", "next_site_eV": 0.36, "neighbours_there_Å": "O 2.02, O 2.08, O 2.10, O 2.11, O 2.14", "guest_moves_Å": 3.4, "film's_largest_move_Å": 1.1, "lesser_sites_passed": 2}, {"top_eV": 1.87, "neighbours_at_the_top_Å": "O 2.07, O 2.08, O 2.10, O 2.35, O 2.36, O 2.57", "next_site_eV": 0.56, "neighbours_there_Å": "O 2.07, O 2.07, O 2.13, O 2.15, O 2.29, O 2.38", "guest_moves_Å": 3.0, "film's_largest_move_Å": 0.7, "lesser_sites_passed": 1}, {"top_eV": 0.92, "neighbours_at_the_top_Å": "O 1.99, O 2.00, O 2.03, O 2.61", "next_site_eV": 0.18, "neighbours_there_Å": "O 2.06, O 2.19, O 2.20, O 2.42, O 2.48", "guest_moves_Å": 3.5, "film's_largest_move_Å": 1.2, "lesser_sites_passed": 3}, {"top_eV": 0.47, "neighbours_at_the_top_Å": "O 2.13, O 2.14, O 2.22, O 2.28, O 2.76", "next_site_eV": 0.3, "neighbours_there_Å": "O 2.01, O 2.18, O 2.21, O 2.24", "guest_moves_Å": 1.0, "film's_largest_move_Å": 1.2}], "film's_bonds_changed_at_the_end": {"broken": {"Zr–O": 1}}, "lasting_change_in_the_film_eV": 0.0}}}, "run_times": ["further relaxations at one charge, in r²SCAN at the searches' cutoff, in our DFT code, 2 runs (109 atoms): 151 to 165 s each on one H100.", "a stretch of the search for hops, in r²SCAN at the searches' cutoff, in our DFT code, 3 runs (109 atoms): 1,016 to 2,016 s each on one H100.", "searches for saddles and their ends with a learned potential, and not DFT, 2 runs (109 atoms): 293 to 331 s each on one shared H100.", "saddles from proposed paths, in r²SCAN at the searches' cutoff, in our DFT code (109 atoms): 262 s on one H100.", "bands that could complete a lower chain, in r²SCAN at the searches' cutoff, in our DFT code (109 atoms): 123 s on one H100.", "single points in r²SCAN, with the search for lower states, in our DFT code, 7 runs (108 to 109 atoms): 90 to 1,020 s each on 8 vCPUs (AMD EPYC 9755).", "single points in r²SCAN, then r²SCAN+rVV10, then PBEsol, with the search for lower states, in our DFT code, 6 runs (109 atoms): 244 to 881 s each on 8 vCPUs (AMD EPYC 9755).", "single points in HSE06, then DD-PBE0, with the search for lower states, in our DFT code, 6 runs (109 atoms): 31 to 59 s each on one H100.", "relaxations of the film with the guest taken out, in r²SCAN at the searches' cutoff, in our DFT code, 2 runs (108 atoms): 216 to 374 s each on 4 vCPUs (AMD EPYC 9755)."]}